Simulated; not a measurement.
{"formula": "Sc6Ag5Au", "space_group": "Cmmm", "property": "plasma frequency and Fermi velocity", "method": {"name": "r²SCAN", "program": "The DFT code and BoltzTraP2 26.3.1", "known_error": "In our tests on 28 metals, its plasma frequencies missed the measured ones by 13% in the median and were mostly too high, most of all in the magnets Fe and FeSn, at 1.7 and 2.6 times the measured."}, "notes": ["BoltzTraP2 interpolated the bands from 2620 irreducible k-points. The sums over the Fermi surface are at 300 K, without spin–orbit coupling. The plasma frequency is Drude's, unscreened. All electrons are taken to have one mean free path λ, which isn't calculated. Correlations that make electrons heavier are left out."], "structure": {"cell": {"a": 4.82, "b": 14.474, "c": 6.812}, "sites": [["Sc", "4k", 0, 0, 0.2544], ["Sc", "8n", 0, 0.3351, 0.2504], ["Ag", "2b", 0.5, 0, 0], ["Ag", "4i", 0, 0.1656, 0], ["Ag", "4j", 0, 0.1715, 0.5], ["Au", "2c", 0.5, 0, 0.5]], "relaxed_in": "r²SCAN", "starting_structure": "a calculated one from the Alexandria database"}, "values": {"plasma_frequency_eV": 4.53, "rms_fermi_velocity_1e5_m_per_s": 4.85, "resistivity_times_mean_free_path_1e-16_ohm_m2": 12.3, "lowest_plasma_frequency_eV": 4.33, "highest_plasma_frequency_eV": 4.82, "resistivity_times_mean_free_path_along_best_axis_1e-16_ohm_m2": 11.3, "resistivity_times_mean_free_path_along_worst_axis_1e-16_ohm_m2": 13.0}, "ground_state": {"method": "r²SCAN", "program": "dft", "energy_above_hull_meV_per_atom": 12, "magnetic_order": "none"}, "notes_on_the_results": {"notes": ["The plasma frequency is 4.82 eV along c, 4.42 along b and 4.33 along a, with a root mean square of 4.53. On their own k-mesh, these sums have 0.66 states per eV and atom at the Fermi level.", "The resistivity times λ is 11.3 × 10⁻¹⁶ Ω m² along c, 12.6 along b and 13.0 along a, with a harmonic mean of 12.3."]}, "run_times": {"this_property": ["r²SCAN single point with band energies, 12 runs (12 atoms, 192 k-points): from 12 s (bands at 70 k-points) to 36 s (bands at 874 k-points) on 16 vCPUs, summing to 4.8 min.", "BoltzTraP2, band interpolation and Boltzmann transport, 5 runs (12 atoms, 12 bands): from 5 s (70 irreducible k-points) to 49 s (2,620 irreducible k-points) on 4 vCPUs (AMD EPYC), summing to 79 s.", "Together these used 82 vCPU-minutes."]}}